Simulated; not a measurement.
{"formula": "Sc(IO3)3", "space_group": "R-3", "property": "lattice thermal conductivity", "of": {"temperature_K": 300}, "method": {"name": "the phonons' Boltzmann equation with three-phonon, four-phonon and isotope scattering, and wave-like tunnelling between branches, on forces from r²SCAN+rVV10", "program": "The DFT code, phono3py 4.13 and FourPhonon 1.3, with our own scripts for the force constants", "known_error": "Our test against measurement left out runs that failed such a check."}, "notes": ["An element's sites are numbered in the order in which the structure lists them.", "Wavevectors q are in the reciprocal axes of the conventional cell.", "The values leave out spin–orbit coupling.", "The remaining notes are on the crystal's structure and ground state.", "The gap in r²SCAN+rVV10 is typically 20 to 30% too narrow, by our tests."], "caution": "Some of these results are doubtful; see the notes after them.", "values": {"conductivity_W_per_m_K": null}, "structure": {"cell": {"a": 9.724, "c": 13.904}, "sites": [["Sc", "6c", 0, 0, 0.1752], ["I", "18f", 0.0043, 0.296, 0.5816], ["O", "18f", 0.0247, 0.7558, 0.5456], ["O", "18f", 0.0267, 0.1835, 0.2669], ["O", "18f", 0.0363, 0.195, 0.9073]], "relaxed_in": "r²SCAN+rVV10", "starting_structure": "a measured one from the Crystallography Open Database"}, "ground_state": {"method": "r²SCAN+rVV10", "program": "dft", "energy_above_hull_meV_per_atom": 0, "magnetic_order": "none"}, "notes_on_the_results": {"notes": ["The conductivity isn't settled, since much of the heat would pass by tunnelling between modes, which this method overestimates in a crystal of weakly bound layers, chains or molecules.", "The solution itself came to 1.34 W/(m K), as a mean over directions. That and the figures below may be far off, and count as no values. The force constants were fitted to the forces in 54 randomly displaced supercells, with Born charges found by perturbation theory with r²SCAN.", "By direction, the solution came to 1.65 W/(m K) in the plane of a and b, and 0.72 along c. The lowest isn't settled, since much of it is tunnelling between modes, which this method overestimates across weakly bound layers or chains.", "The heat capacity is 2.17 MJ/(m³ K). In displacements as large as classical thermal motion's, the cubic forces are 16% of the harmonic ones. The strongest bonds set that figure, which says little of a loosely held atom. Over all the modes, most of which carry little heat, the phonons' widths are on average 3.2% of their frequencies. Four-phonon collisions make 24% of the scattering of those that carry the heat.", "Half of the heat is carried by phonons below 43 cm⁻¹, and nine tenths below 231, in a spectrum that reaches 877 and whose widest gap runs from 438 to 693. Half is carried by free paths of over 6.4 nm, in modes that hold 1.1% of the heat capacity. Half is carried by phonons that are faster than 1.8 km/s, and half by those that live longer than 3.2 ps. These medians follow whichever modes still carry the heat, so more scattering can raise them.", "By frequency, in steps of 50 cm⁻¹ from zero, the shares of the heat are 56, 18, 7, 5, 5, 2 and 2%, with 5% above 350. By branch, counted from the lowest at each wavevector, the first 6 carry 14, 24, 24, 2, 2 and 2%, and the other 72 together 31%.", "These are the 8 modes with the largest shares of the heat on this mesh of 225 wavevectors, each with its number of equivalent wavevectors, its frequency, speed and lifetime, and their joint share: branch 3 at q = (1/5, 0, 0), ×6, 33 cm⁻¹, 3.9 km/s, 8.2 ps, 7.0%; branch 2 at q = (1/5, 0, 0), ×6, 22 cm⁻¹, 2.9 km/s, 12 ps, 5.5%; branch 3 at q = (0, 1/5, 1/3), ×6, 43 cm⁻¹, 3.7 km/s, 6.9 ps, 4.8%; branch 1 at q = (1/5, 0, 0), ×6, 10 cm⁻¹, 1.8 km/s, 16 ps, 2.9%; branch 2 at q = (1/5, 0, 1/3), ×6, 25 cm⁻¹, 2.7 km/s, 7.2 ps, 2.8%; branch 3 at q = (0, 0, 1/3), ×2, 25 cm⁻¹, 2.8 km/s, 16 ps, 2.7%; branch 2 at q = (1/5, 1/5, 0), ×6, 36 cm⁻¹, 3.1 km/s, 6.1 ps, 2.6%; branch 1 at q = (1/5, 0, 1/3), ×6, 22 cm⁻¹, 2.9 km/s, 5.5 ps, 2.3%. The modes nearest Γ also stand for the longer waves that the mesh misses, so their shares, and those of the lowest frequencies, depend on the mesh. The four-phonon rates are sampled at random, so the lifetime and share of a mode that is scattered mostly that way can be far off.", "It would be 27% higher without four-phonon scattering, the same with one isotope of each element, and the same by relaxation times, which treat every collision as resisting the flow. Tunnelling between modes gives 33% of it, or 0.45 W/(m K), which is left out of the shares of the heat above. Our own correction for the longest sound waves, which phono3py's mesh samples poorly, gives 10% of the conductivity. In grains of 100 nm, whose walls scatter every phonon, it is 1.22 W/(m K), or 91% as much. That includes 0.45 W/(m K) of tunnelling, which was calculated again with the walls' scattering added to the modes' widths. Of the heat in those grains, tunnelling aside, half is carried below 48 cm⁻¹ and nine tenths below 245, and the lowest three branches carry 57%. Tunnelling isn't calculated again for the mean values without four-phonon scattering and with one isotope of each element, but is held at 0.45 W/(m K).", "By the fitted force constants, the lowest optical mode at Γ is 67 cm⁻¹, with 72% of its kinetic energy on I and 26% on O (21% on O1); and the lowest mode of the waves that double the cell, at q = (1/2, 0, 1/2), is 30 cm⁻¹, with 76% of its kinetic energy on I and 23% on O (17% on O1). Under 40 cm⁻¹ the fit can be off by tens of cm⁻¹, and can hide a weak instability. A mode can be low because its atoms are heavy, so these shares needn't show which atom is held most loosely.", "A separate calculation of its harmonic spectrum, by frozen waves, found no imaginary mode at its own wavevectors."]}, "run_times": {"this_property": ["Drawing of randomly displaced supercells: 3 s on 4 vCPUs (AMD EPYC).", "r²SCAN+rVV10 single point, 58 runs: from 9 s (78 atoms, 4 k-points) to 30 s (130 atoms, 4 k-points) on 16 vCPUs (AMD EPYC), summing to 17 min.", "r²SCAN DFPT permittivity and Born charges with their ground state (26 atoms, 32 k-points, further k-points of its own for the field's response): 17 s on 16 vCPUs (AMD EPYC).", "phono3py and FourPhonon, phonon Boltzmann transport with three-phonon scattering and randomly sampled four-phonon processes, after a fit of force constants to given forces (26 atoms, 225 three-phonon q-points): 8.6 min on 16 vCPUs (AMD EPYC).", "Together these used 6.9 vCPU-hours."]}}